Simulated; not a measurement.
{"formula": "Tl3PaI2Br6", "space_group": "C2/m", "property": "Bader charges", "method": {"name": "r²SCAN+rVV10, with Bader's analysis of the density", "program": "our DFT code", "known_error": "In our tests on over 100 crystals, our DFT code's and VASP's mean charges of an element differed by 0.01 e in the median, and by about 0.3 e at most, in perchlorates, where our DFT code's match a calculation with all the electrons."}, "notes": ["A Bader charge is not an oxidation state: in a salt it's usually smaller, and in an alloy it also counts how the atoms share the space.", "Our own script averages the atoms' charges, and gives any maximum of the density on a bond between two like atoms of a non-metal or metalloid to those atoms.", "The values leave out spin–orbit coupling.", "The remaining notes are on the crystal's structure and ground state.", "Few compounds of Pa have been made, so a missing competing phase is likelier than usual.", "The ground state's two gaps alone don't show whether spin–orbit coupling has inverted the bands.", "Where empty 5f levels set the gap, that in r²SCAN+rVV10 can be far narrower than a hybrid functional's, and we haven't tested it against measurement.", "With spin–orbit coupling a gap in r²SCAN+rVV10 is usually too narrow, unless the bands are inverted, so it needn't be nearer the real one than the gap without."], "values": {"mean_charges_e": {"Tl": 0.67, "Pa": 2.41, "I": -0.6, "Br": -0.54}, "mean_basin_volumes_Å3": {"Tl": 34.4, "Pa": 19.0, "I": 56.7, "Br": 38.1}}, "structure": {"cell": {"a": 17.011, "b": 9.072, "c": 6.18, "beta": 90.4}, "sites": [["Tl", "2a", 0, 0, 0], ["Tl", "4f", 0.25, 0.25, 0.5], ["Pa", "2d", 0, 0.5, 0.5], ["I", "4i", 0.1913, 0, 0.1271], ["Br", "4i", 0.3716, 0, 0.7554], ["Br", "8j", 0.0722, 0.2877, 0.7395]], "relaxed_in": "r²SCAN+rVV10", "starting_structure": "a calculated one from the Alexandria database"}, "ground_state": {"method": "r²SCAN+rVV10", "program": "our DFT code", "energy_above_hull_meV_per_atom": 58, "magnetic_order": "none"}, "notes_on_the_results": {"notes": ["The basins leave out 3% of the cell, where the density is under 0.001 electrons per bohr³."]}, "run_times": {"this_property": ["Our DFT code, r²SCAN+rVV10 single point with Bader charges (12 atoms, 90 k-points): 17 s on 16 vCPUs (AMD EPYC)."]}}